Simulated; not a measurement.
{"formula": "SnSb2Te4", "space_group": "R-3m", "property": "point defect", "of": {"defect": "Te vacancy", "site": ["Te", "6c", 0, 0, 0.1317]}, "method": {"name": "DD-RSH-CAM supercell at one k-point, with the atoms held where r²SCAN+rVV10 left them after a search in PBEsol, and corrected for its size", "program": "VASP 6.6.1, with our DFT code for the band gap and the permittivities, and pydefect 0.10.1 for the correction", "known_error": "Seven anion vacancies' levels were 0.2 eV from measured ones on average."}, "notes": ["Those differ slightly, which adds to the error of any difference between the runs, and can by itself fail a check.", "The remaining notes are on the crystal's structure and ground state.", "Without spin–orbit coupling, a narrow gap in r²SCAN+rVV10 of a compound of Sb, Te, Hg or Tl can be too wide as well as too narrow.", "With spin–orbit coupling a gap in r²SCAN+rVV10 is usually too narrow, so it needn't be nearer the real one than the gap without."], "caution": "Some of these results are doubtful; see the notes after them.", "structure": {"cell": {"a": 4.337, "c": 41.917}, "sites": [["Sn", "3a", 0, 0, 0], ["Sb", "6c", 0, 0, 0.4254], ["Te", "6c", 0, 0, 0.1317], ["Te", "6c", 0, 0, 0.2884]], "relaxed_in": "r²SCAN+rVV10", "starting_structure": "a calculated one from the Materials Project"}, "values": {"host_band_gap_eV": 0.34, "stable_charges": null, "transition_levels": [{"charges": "+2/0", "above_valence_band_eV": null, "below_conduction_band_eV": null}]}, "ground_state": {"method": "r²SCAN+rVV10", "program": "our DFT code", "energy_above_hull_meV_per_atom": 1, "magnetic_order": "none"}, "notes_on_the_results": {"notes": ["Charges from +2 to 0 were calculated, in a supercell of 49 atoms whose images lie 11.5 Å apart. There, at one mean-value k-point, away from Γ, VASP relaxed eight defect structures with PBEsol, and then, with r²SCAN+rVV10, the best at each charge that the defect held. A relaxation stops, often at its first step in the second functional, once it is predicted to gain under 4 meV more in the first or 8 meV in the second, and that gain is counted. One that runs out of steps may have up to 50 meV left. The size correction (after Kumagai and Oba) uses a static permittivity of 43 to over 200 by axis, from our DFT code's perturbation theory with r²SCAN. That functional gives this crystal a direct gap of only 0.37 eV, so the permittivity is a rough one, from a coarse k-mesh that avoids the points of high symmetry. Of two sites it is on the one that is lowest at a charge of +2, by 0.29 eV in PBEsol. Its other charges were started only there, and on another site its levels may differ.", "VASP then ran DD-RSH-CAM on three of the defect's structures and on the perfect cell, with the atoms held. Those are the states that were stable in r²SCAN or might become so, and the hybrid hasn't tested any other charge. The valence-band top is the perfect cell's highest level, moved by r²SCAN's step from its k-point to the true top, and the gap of 0.3 eV is DD-RSH-CAM's by our DFT code. Spin–orbit coupling is left out, and may narrow that gap by up to a few tenths of an eV. DD-RSH-CAM's share of exact exchange falls from 100% at short range to 2% at long range, which is the inverse of the crystal's electronic permittivity, and is half way between at 0.4 Å.", "As the Fermi level rises through the gap, the defect's charge seems to go from +2 to 0. (+2/0) isn't settled: at a charge of +1, not every starting structure settled in the search for a distortion that traps its electron. Whatever that state's energy, the charges +2 and 0 cross 0.31 eV above the valence-band top and 0.03 eV below the conduction-band bottom. The charge of 0 may not be stable at all, since the state at a charge of +1 may lie lower. No negative state was found to be stable in the gap.", "Counting from the valence-band top, the study from r²SCAN+rVV10's energies, in HSE06's gap of 0.5 eV, has (+2/0) at 0.23 eV. That puts (+2/0) 0.22 eV below HSE06's conduction-band bottom.", "At a charge of +2, its 3 nearest Sb (at first 3.00 Å away) move about 0.25 Å outwards. At a charge of 0, its 3 nearest Sb (at first 3.00 Å away) move about 0.05 Å inwards.", "No run was made at a negative charge, since the search stops where PBEsol shows no level of the defect's own for more electrons, so such a state isn't ruled out. Not every starting structure settled in the search for a distortion that traps an electron at a charge of +2, so a lower state at a charge of +1 may have been missed.", "These further numbers aren't settled. By DD-RSH-CAM's own states, at +2, +1 and 0, (+2/+1) lies 0.07 eV inside the conduction band."]}, "run_times": {"this_property": ["Our DFT code, r²SCAN DFPT permittivity and Born charges with their ground state (7 atoms, 196 k-points, 1,323-point k-mesh for the density and further k-points of its own for the field's response): 3.8 min on 16 vCPUs (AMD EPYC).", "Our DFT code, RPA@r²SCAN dielectric matrix at one q-point with its ground state (7 atoms, 4 k-points, 949 empty bands, 150 eV screening cutoff): 9 s on 16 vCPUs (AMD EPYC).", "Our DFT code, DD-RSH-CAM single point (7 atoms, 100 k-points): 1.7 min on 16 vCPUs (Intel Xeon).", "Our DFT code, DD-RSH-CAM's screened stand-in single point with band energies (7 atoms, 100 k-points, bands at 7 k-points): 2.9 min on 16 vCPUs (Intel Xeon).", "Our DFT code, r²SCAN single point, 2 runs (7 atoms): 8 s (49 k-points) and 12 s (196 k-points) on 4 vCPUs (Intel Xeon).", "Our DFT code, r²SCAN single point with band energies, 2 runs (7 atoms, 98 k-points): 5 s (bands at 54 k-points) and 11 s (bands at 90 k-points) on 16 vCPUs.", "Our DFT code, r²SCAN single point with band energies, 2 runs (7 atoms): 4 s (100 k-points, bands at 4 k-points) and 6 s (98 k-points, bands at 29 k-points) on 4 vCPUs (Intel Xeon 6975P-C).", "Our DFT code, HSE06 single point with band energies (7 atoms, 100 k-points, bands at 7 k-points): 2.6 min on 16 vCPUs (Intel Xeon).", "Our DFT code, r²SCAN DFPT permittivity and Born charges with their ground state (7 atoms, 49 k-points): 18 min on 4 vCPUs (AMD EPYC 7R43).", "Our DFT code, r²SCAN DFPT Γ-point phonons with their ground state (7 atoms, 49 k-points): 5.8 min on 16 vCPUs (Intel Xeon).", "pydefect, finite-size charge corrections, 9 runs: 2 to 4 s each on 4 vCPUs, summing to 23 s.", "Its runs, timed or not, include those on the perfect crystal, and the semilocal search for the defect's structures."]}}